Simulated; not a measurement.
{"material": "HfO2 with Gd on 6.25% of the cation sites and compensating vacancies on 1.56% of the O sites, as a (001) film at -3% biaxial strain", "series": ["Fluorite oxides with 2 Gd on cation sites and 1 anion vacancy, in a cell of 32 formula units, as a (001) film at -3% strain: the host changes", "HfO2 with 2 X on cation sites and 1 anion vacancy, in a cell of 32 formula units, as a (001) film at -3% strain: the element X changes", "HfO2 with 2 Gd on cation sites and 1 anion vacancy, in a cell of 32 formula units, as a (001) film: the strain changes"], "method": "Plane-wave PAW DFT in our DFT code, with static nuclei, in a neutral periodic cell of 32 formula units, Hf30Gd2O63. Structures were searched with the learned potential PET-MAD, which also proposed the steps, and relaxed on r²SCAN+rVV10's forces at the k-point (¼, ¼, ¼). Values in r²SCAN, PBEsol and LDA are each relaxed again in that functional, on its own lattice, and HSE06's are single points on the r²SCAN+rVV10 structures. Energies, gaps and charges are taken on four k-points that include Γ, after a search for lower electronic states, which also tries spin in the main method, and in the others if the gap is narrow. A gap is between the last filled and the first empty level there, a defect's included. The smooth cutoff is centred at 570 eV, or 510 eV in HSE06. The film is a bulk cell with no surfaces, whose plane is held at this strain from the same composition's stress-free polar phase (positive is tensile). It can stretch and shear out of that plane. The polar phase's long axis is a, its polar and spacer layers alternate along b, and its polar axis is c. Space groups are those of the pure oxides. Each phase was tested for a plateau by relaxing its atoms further, towards 0.001 eV/Å, and then its cell if they moved, and any fall of over 0.5 meV per formula unit was kept. The cations are in one fixed quasi-random arrangement. The 4f shell of Gd is held in the core. Coordinations are Hoppe's effective ones, with their weighted bond lengths. PET-MAD tried each compensating vacancy or guest anion on each site in turn, separately in each stress-free phase. The search for the tetragonal phase leans against forms in which Hf and Zr lose their eighth bond, and of two searches for a sevenfold phase, one that keeps it whole is preferred to one that half collapses. Each rival phase is clamped to the same plane, in the lowest of the orientations that fit it best. The polar phase has the film's named orientation, and is listed again in its own lowest one, which is the fair match for its rivals. Lattices are in the first one's axes. The orientations that are tried follow the pure phase's shape and symmetry, so with dopants or vacancies an untried one can lie lower. The other methods keep the main one's orientations, which needn't be their lowest, as the functionals differ in how far they favour a denser one. A phase that wasn't found may last in an orientation that fits less well. Two cells' levels are lined up by the mean electrostatic potential at their O atoms. There is no vibrational, surface or interface energy.", "known_errors": ["The checks against measurements give mean differences, for r²SCAN+rVV10 unless another method is named. Our marks were set beforehand. A value's is in brackets, and changes between compositions or stresses have to be within 50% of their size, with 80% going the right way.", "The polar phase's lattice constants, against measured ones of HfO2 with Ce, Y or Zr and of ZrO2: 0.6% off on 16 values (mark 1%). This met our marks.", "The HSE06 gap, against a film of Hf0.5Zr0.5O2: 6% too high on 1 value (mark 10%). This met our marks.", "The tetragonal phase's energy over the monoclinic's at 0 K, against the heats of that change in hot HfO2 and ZrO2: 28% too high on 2 values (mark 30%); the change is 98% off. This missed our marks.", "Whether the dopants with which one lab found a high remanent polarisation (Y, La, Sr, Ba, Nd, Sm and Er) favour polar over monoclinic HfO2, at 6.25%, more than those with a low one (Al, Ga, In, Mg, Co and Ni): 42 of 42 pairs go the right way. This met our marks. The order within either group wasn't tested.", "Which way HfO2's phases move with more Y, Sr, Ba, Mg or Ce, against experiment: 5 of 6 go the right way. This met our marks. The wrong one is Mg's.", "Other dopants weren't checked, nor the effects of vacancies or strain.", "VASP's r²SCAN+rVV10 differs by 6% on 23 energies (of 36 meV per formula unit on average).", "In undoped crystals, on 33 energies (of 47 meV per formula unit on average), the differences from the RPA are 6% for r²SCAN+rVV10, 33% for r²SCAN, 13% for PBEsol, 35% for LDA and 50% for HSE06.", "A doped cell's stress-free phases are searched twice, the second time harder. So a lower form may remain.", "Another quasi-random arrangement of the dopants changed 84 energies between phases by 24% on average, and 28 meV per formula unit at most."], "doubts": ["Some of these results are doubtful; see the notes after them."], "energy_over_the_polar_phase_meV_per_formula_unit": {"monoclinic (P2₁/c)": {"r²SCAN+rVV10": -10.4, "r²SCAN": -29.3, "PBEsol": -27.8, "LDA": -14.1, "HSE06": -34.6, "methods_agree_on_the_sign": "yes"}, "antipolar orthorhombic (Pbca)": {"r²SCAN+rVV10": -85.1, "r²SCAN": -79.8, "PBEsol": -77.7, "LDA": -80.9, "HSE06": -89.1, "methods_agree_on_the_sign": "yes"}, "tetragonal (P4₂/nmc)": {"r²SCAN+rVV10": 15.1, "PBEsol": 10.7, "LDA": -2.3, "HSE06": 4.0, "methods_agree_on_the_sign": "no among these, but there is no value in r²SCAN"}, "non-polar orthorhombic (Pbcn)": {"r²SCAN+rVV10": 23.7, "r²SCAN": -16.6, "PBEsol": 22.8, "HSE06": -43.8, "methods_agree_on_the_sign": "no among these, but there is no value in LDA"}, "best-oriented polar": {"r²SCAN+rVV10": -63.1, "r²SCAN": -61.0, "PBEsol": -59.8, "LDA": -62.7, "HSE06": -71.7, "methods_agree_on_the_sign": "yes"}}, "lowest_of_these": {"r²SCAN+rVV10": "antipolar", "r²SCAN": "antipolar", "PBEsol": "antipolar", "LDA": "antipolar", "HSE06": "antipolar"}, "changes": {"from": "HfO2 with Gd on 6.25% of the cation sites and compensating vacancies on 1.56% of the O sites, as a (001) film at 0% biaxial strain", "the monoclinic (P2₁/c) phase's energy over that of the polar phase in the film's named orientation, in meV per formula unit": {"r²SCAN+rVV10": 9.7, "r²SCAN": 6.9, "PBEsol": 9.9, "LDA": 12.1, "HSE06": 7.8, "methods_agree_on_the_sign": "yes"}, "the antipolar orthorhombic (Pbca) phase's energy over that of the polar phase in the film's named orientation, in meV per formula unit": {"r²SCAN+rVV10": -69.6, "r²SCAN": -67.0, "PBEsol": -66.1, "LDA": -69.6, "HSE06": -77.5, "methods_agree_on_the_sign": "yes"}, "the tetragonal (P4₂/nmc) phase's energy over that of the polar phase in the film's named orientation, in meV per formula unit": {"methods_agree_on_the_sign": "yes among these, but there is no value in r²SCAN", "note": "In the other case the tetragonal cell has lost many of its eighth bonds."}, "the best-oriented polar phase's energy over that of the polar phase in the film's named orientation, in meV per formula unit": {"r²SCAN+rVV10": -63.1, "r²SCAN": -61.0, "PBEsol": -59.8, "LDA": -62.7, "HSE06": -71.7, "methods_agree_on_the_sign": "yes"}, "the polar phase's gap, in eV": {"r²SCAN+rVV10": -0.02, "r²SCAN": -0.03, "PBEsol": -0.06, "LDA": -0.06, "HSE06": -0.03, "methods_agree_on_the_sign": "too close to tell"}, "the polar phase's last filled and first empty levels, in eV": {"HSE06": [0.12, 0.08]}}, "phases": {"polar orthorhombic (Pca2₁)": {"search": "PET-MAD relaxed 17 starts, of which 17 kept this phase, and r²SCAN+rVV10 refined 1.", "r²SCAN+rVV10": {"a_b_c_A": [5.093, 4.885, 5.183], "angles_deg": [89.6, 89.9, 90.0], "volume_per_cation_site_A3": 32.24, "by_element": {"Gd": {"coordination": 6.3, "bond_A": 2.269, "bader_charge_e": 2.19}, "Hf": {"coordination": 6.7, "bond_A": 2.106, "bader_charge_e": 2.72}, "O": {"coordination": 3.4, "bond_A": 2.109, "bader_charge_e": -1.36}}, "mean_anion_shifts_from_fluorite_A": {"tetragonal_along_a": 0.33, "polar_along_c": 0.293, "antipolar_along_c": 0.295}, "mean_stress_in_the_plane_GPa": -15.2, "rms_shift_from_the_pure_phase_A": 0.12}, "r²SCAN": {"a_b_c_A": [5.109, 4.898, 5.196], "angles_deg": [89.6, 89.9, 90.0]}, "PBEsol": {"a_b_c_A": [5.09, 4.885, 5.183], "angles_deg": [89.6, 89.9, 90.0]}, "LDA": {"a_b_c_A": [5.043, 4.846, 5.142], "angles_deg": [89.6, 89.9, 90.0]}, "gap_eV": {"r²SCAN+rVV10": 3.78, "r²SCAN": 3.85, "PBEsol": 3.34, "LDA": 3.3, "HSE06": 4.88}, "lowest_sites_found": [{"what": "anion vacancy", "bonded_sites": ["Gd", "Hf", "Hf"], "nearest_dopant_A": 2.0}]}, "monoclinic (P2₁/c)": {"search": "PET-MAD relaxed 20 starts, of which 20 kept this phase, and r²SCAN+rVV10 refined 4.", "r²SCAN+rVV10": {"a_b_c_A": [5.093, 4.885, 5.42], "angles_deg": [97.6, 90.1, 90.0], "volume_per_cation_site_A3": 33.42, "by_element": {"Gd": {"coordination": 6.7, "bond_A": 2.258, "bader_charge_e": 2.18}, "Hf": {"coordination": 6.5, "bond_A": 2.095, "bader_charge_e": 2.7}, "O": {"coordination": 3.3, "bond_A": 2.102, "bader_charge_e": -1.36}}, "mean_stress_in_the_plane_GPa": -14.8}, "r²SCAN": {"a_b_c_A": [5.109, 4.898, 5.454], "angles_deg": [97.7, 90.1, 90.0]}, "PBEsol": {"a_b_c_A": [5.09, 4.885, 5.43], "angles_deg": [97.9, 90.0, 90.0]}, "LDA": {"a_b_c_A": [5.043, 4.846, 5.376], "angles_deg": [97.9, 90.0, 90.0]}, "gap_eV": {"r²SCAN+rVV10": 4.2, "r²SCAN": 4.28, "PBEsol": 3.74, "LDA": 3.67, "HSE06": 5.35}, "last_filled_and_first_empty_levels'_shifts_from_the_polar_phase_eV": {"HSE06": [-0.1, 0.37]}, "lowest_sites_found": [{"what": "anion vacancy", "bonded_sites": ["Hf", "Hf", "Hf"], "nearest_dopant_A": 3.4}]}, "antipolar orthorhombic (Pbca)": {"search": "PET-MAD relaxed 18 starts, of which 18 kept this phase, and r²SCAN+rVV10 refined 1.", "r²SCAN+rVV10": {"a_b_c_A": [5.093, 4.885, 5.293], "angles_deg": [90.0, 90.3, 90.0], "volume_per_cation_site_A3": 32.93, "by_element": {"Gd": {"coordination": 6.9, "bond_A": 2.306, "bader_charge_e": 2.2}, "Hf": {"coordination": 6.6, "bond_A": 2.121, "bader_charge_e": 2.72}, "O": {"coordination": 3.4, "bond_A": 2.125, "bader_charge_e": -1.36}}, "mean_stress_in_the_plane_GPa": -4.3}, "r²SCAN": {"a_b_c_A": [5.109, 4.898, 5.304], "angles_deg": [90.0, 90.3, 90.0]}, "PBEsol": {"a_b_c_A": [5.09, 4.885, 5.291], "angles_deg": [90.0, 90.3, 90.0]}, "LDA": {"a_b_c_A": [5.043, 4.846, 5.248], "angles_deg": [90.0, 90.3, 90.0]}, "gap_eV": {"r²SCAN+rVV10": 4.4, "r²SCAN": 4.46, "PBEsol": 3.87, "LDA": 3.83, "HSE06": 5.51}, "last_filled_and_first_empty_levels'_shifts_from_the_polar_phase_eV": {"HSE06": [-0.18, 0.45]}, "lowest_sites_found": [{"what": "anion vacancy", "bonded_sites": ["Hf", "Hf", "Hf", "Hf"], "nearest_dopant_A": 4.1}]}, "tetragonal (P4₂/nmc)": {"search": "PET-MAD relaxed 19 starts, of which 17 kept this phase, and r²SCAN+rVV10 refined 3.", "r²SCAN+rVV10": {"a_b_c_A": [5.093, 4.885, 5.214], "volume_per_cation_site_A3": 32.43, "by_element": {"Gd": {"coordination": 7.7, "bond_A": 2.32, "bader_charge_e": 2.21}, "Hf": {"coordination": 6.7, "bond_A": 2.123, "bader_charge_e": 2.73}, "O": {"coordination": 3.4, "bond_A": 2.133, "bader_charge_e": -1.37}}, "mean_stress_in_the_plane_GPa": -10.1, "rms_shift_from_the_pure_phase_A": 0.13, "share_of_Hf_and_Zr_with_eight_bonds_of_those_that_vacancies_allow": 0.95}, "PBEsol": {"a_b_c_A": [5.09, 4.885, 5.203], "angles_deg": [90.1, 90.1, 90.0]}, "LDA": {"a_b_c_A": [5.043, 4.846, 5.14], "angles_deg": [90.1, 90.0, 90.0]}, "gap_eV": {"r²SCAN+rVV10": 4.63, "PBEsol": 4.12, "LDA": 4.15, "HSE06": 5.77}, "last_filled_and_first_empty_levels'_shifts_from_the_polar_phase_eV": {"HSE06": [-0.06, 0.84]}, "lowest_sites_found": [{"what": "anion vacancy", "bonded_sites": ["Hf", "Hf", "Hf", "Hf"], "nearest_dopant_A": 4.1}]}, "non-polar orthorhombic (Pbcn)": {"search": "PET-MAD relaxed 17 starts, of which 17 kept this phase, and r²SCAN+rVV10 refined 1.", "r²SCAN+rVV10": {"a_b_c_A": [5.093, 4.885, 5.751], "angles_deg": [90.1, 90.0, 90.0], "volume_per_cation_site_A3": 35.77, "by_element": {"Gd": {"coordination": 5.6, "bond_A": 2.26, "bader_charge_e": 2.21}, "Hf": {"coordination": 5.7, "bond_A": 2.064, "bader_charge_e": 2.72}, "O": {"coordination": 2.8, "bond_A": 2.071, "bader_charge_e": -1.37}}, "mean_stress_in_the_plane_GPa": -6.7}, "r²SCAN": {"a_b_c_A": [5.109, 4.898, 5.798], "angles_deg": [90.1, 90.1, 90.0]}, "PBEsol": {"a_b_c_A": [5.09, 4.885, 5.765], "angles_deg": [90.1, 90.0, 90.0]}, "gap_eV": {"r²SCAN+rVV10": 3.73, "r²SCAN": 3.77, "PBEsol": 3.39, "HSE06": 4.82}, "last_filled_and_first_empty_levels'_shifts_from_the_polar_phase_eV": {"HSE06": [-0.33, -0.38]}, "lowest_sites_found": [{"what": "anion vacancy", "bonded_sites": ["Gd", "Hf", "Hf"], "nearest_dopant_A": 2.0}]}, "best-oriented polar": {"search": "PET-MAD relaxed 18 starts, of which 18 kept this phase, and r²SCAN+rVV10 refined 1.", "r²SCAN+rVV10": {"a_b_c_A": [5.093, 4.885, 5.31], "angles_deg": [90.1, 90.0, 90.0], "volume_per_cation_site_A3": 33.03, "by_element": {"Gd": {"coordination": 6.3, "bond_A": 2.281, "bader_charge_e": 2.19}, "Hf": {"coordination": 6.7, "bond_A": 2.12, "bader_charge_e": 2.72}, "O": {"coordination": 3.4, "bond_A": 2.124, "bader_charge_e": -1.36}}, "mean_stress_in_the_plane_GPa": -5.2}, "r²SCAN": {"a_b_c_A": [5.109, 4.898, 5.326], "angles_deg": [90.1, 89.9, 90.0]}, "PBEsol": {"a_b_c_A": [5.09, 4.885, 5.307], "angles_deg": [90.1, 89.9, 90.0]}, "LDA": {"a_b_c_A": [5.043, 4.846, 5.261], "angles_deg": [90.1, 89.9, 90.0]}, "gap_eV": {"r²SCAN+rVV10": 3.86, "r²SCAN": 3.94, "PBEsol": 3.43, "LDA": 3.38, "HSE06": 4.96}, "last_filled_and_first_empty_levels'_shifts_from_the_polar_phase_eV": {"HSE06": [-0.15, -0.07]}}}, "r²SCAN+rVV10_structure_of_the_polar_phase": {"cell_A": [[10.187, 0.0, 0.0], [0.0, 9.77, 0.0], [0.01, 0.065, 10.365]], "fractional_positions": {"Gd": "0.0119 0.0035 0.0056; 0.2408 0.5010 0.2562", "Hf": "0.0166 0.0108 0.4986; 0.9800 0.2444 0.2517; 0.9802 0.2404 0.7505; 0.0161 0.5118 0.0008; 0.0152 0.5132 0.5027; 0.9850 0.7392 0.2502; 0.9808 0.7379 0.7476; 0.2360 0.0175 0.2548; 0.2309 0.0074 0.7463; 0.2617 0.2322 0.9829; 0.2661 0.2393 0.5052; 0.2318 0.5108 0.7486; 0.2665 0.7401 0.9962; 0.2659 0.7439 0.5008; 0.5164 0.0089 0.0035; 0.5186 0.0077 0.5035; 0.5019 0.2352 0.2587; 0.4850 0.2395 0.7520; 0.5139 0.5122 0.9956; 0.5138 0.5141 0.4965; 0.4813 0.7450 0.2473; 0.4822 0.7404 0.7487; 0.7398 0.0080 0.2506; 0.7335 0.0090 0.7518; 0.7661 0.2427 0.0003; 0.7688 0.2420 0.5030; 0.7293 0.5145 0.2486; 0.7302 0.5101 0.7472; 0.7671 0.7364 0.9948; 0.7665 0.7409 0.4991", "O": "0.1411 0.1628 0.1310; 0.1224 0.1582 0.3764; 0.1265 0.1496 0.6234; 0.1240 0.1524 0.8660; 0.0579 0.4140 0.1818; 0.1832 0.4158 0.4588; 0.0593 0.4178 0.6932; 0.1916 0.4174 0.9475; 0.1242 0.6612 0.1204; 0.1201 0.6505 0.3769; 0.1292 0.6498 0.6244; 0.1198 0.6450 0.8717; 0.0664 0.9213 0.2113; 0.1913 0.9228 0.4400; 0.0629 0.9121 0.6799; 0.1923 0.9084 0.9206; 0.3817 0.1379 0.1285; 0.3761 0.1075 0.3768; 0.3817 0.1044 0.6249; 0.3718 0.0958 0.8733; 0.4176 0.3531 0.4062; 0.3124 0.3338 0.6891; 0.4322 0.3380 0.9320; 0.3826 0.6103 0.1200; 0.3745 0.6169 0.3798; 0.3775 0.6007 0.6246; 0.3696 0.6025 0.8715; 0.3195 0.8538 0.1708; 0.4347 0.8449 0.4282; 0.3166 0.8378 0.6790; 0.4410 0.8357 0.9315; 0.6349 0.1466 0.1274; 0.6252 0.1462 0.3807; 0.6313 0.1488 0.6280; 0.6163 0.1477 0.8791; 0.5446 0.4147 0.1788; 0.6754 0.4084 0.4264; 0.5616 0.4112 0.6758; 0.6816 0.4125 0.9297; 0.6283 0.6496 0.1236; 0.6191 0.6511 0.3730; 0.6265 0.6485 0.6215; 0.6205 0.6487 0.8712; 0.5653 0.9194 0.1869; 0.6871 0.9129 0.4321; 0.5639 0.9134 0.6828; 0.6850 0.9152 0.9364; 0.8767 0.1137 0.1339; 0.8708 0.1035 0.3787; 0.8796 0.1014 0.6251; 0.8619 0.1104 0.8712; 0.8051 0.3421 0.1853; 0.9325 0.3416 0.4333; 0.8126 0.3388 0.6806; 0.9381 0.3355 0.9372; 0.8764 0.6024 0.1230; 0.8673 0.6026 0.3718; 0.8760 0.6014 0.6232; 0.8683 0.5929 0.8715; 0.8212 0.8427 0.1721; 0.9365 0.8354 0.4357; 0.8110 0.8364 0.6805; 0.9292 0.8257 0.9193"}}, "notes_on_the_results": {"doubts": ["In r²SCAN, the tetragonal phase relaxed to a structure nearer to the polar phase. It ended 0.12 Å rms from the pure polar phase, with 0 atoms over 0.7 Å from its sites, and 4% of the way to another variant of it.", "In LDA, the Pbcn phase relaxed to a structure nearer to the polar phase. It ended 0.11 Å rms from the pure polar phase, with 0 atoms over 0.7 Å from its sites, and 7% of the way to the antipolar phase."]}, "run_times": ["one phase's search with PET-MAD, and its r²SCAN+rVV10 relaxations in our DFT code, 5 runs (95 atoms): 980 to 1,539 s each on 4 vCPUs (AMD EPYC).", "one phase's search with PET-MAD, and its r²SCAN+rVV10 relaxations in our DFT code, 5 runs (95 atoms): 1,012 to 1,769 s each on 8 vCPUs (AMD EPYC).", "tighter r²SCAN+rVV10 relaxations of the phases in our DFT code, 7 runs (95 atoms): 67 to 100 s each on 8 vCPUs (AMD EPYC, AMD EPYC 9755).", "one phase's r²SCAN+rVV10 relaxations in our DFT code as a clamped film, with starts and steps from PET-MAD, 6 runs (95 atoms): 210 to 490 s each on 8 vCPUs (AMD EPYC 9755, Intel Xeon).", "r²SCAN+rVV10 single points in our DFT code, with a search for lower electronic states and Bader charges (95 atoms): 2,257 s on 8 vCPUs (AMD EPYC 9755).", "the phases, bands and saddle relaxed again in r²SCAN, in our DFT code, with steps from PET-MAD (95 atoms): 6,317 s on 8 vCPUs (AMD EPYC 9755).", "tighter r²SCAN relaxations of the phases in our DFT code (95 atoms): 363 s on 8 vCPUs (AMD EPYC 9755).", "r²SCAN single points in our DFT code, with a search for lower electronic states (95 atoms): 1,306 s on 8 vCPUs (AMD EPYC 9755).", "the phases, bands and saddle relaxed again in PBEsol, in our DFT code, with steps from PET-MAD (95 atoms): 5,585 s on 8 vCPUs (Intel Xeon 6975P-C).", "tighter PBEsol relaxations of the phases in our DFT code (95 atoms): 289 s on 8 vCPUs (AMD EPYC 9755).", "PBEsol single points in our DFT code, with a search for lower electronic states (95 atoms): 899 s on 8 vCPUs (AMD EPYC 9755).", "the phases, bands and saddle relaxed again in LDA, in our DFT code, with steps from PET-MAD (95 atoms): 5,407 s on 8 vCPUs (AMD EPYC 9755).", "tighter LDA relaxations of the phases in our DFT code (95 atoms): 223 s on 8 vCPUs (AMD EPYC 9755).", "LDA single points in our DFT code, with a search for lower electronic states (95 atoms): 565 s on 8 vCPUs (AMD EPYC 9755).", "HSE06 single points in our DFT code, with a search for lower electronic states (95 atoms): 91 s on one H100."]}